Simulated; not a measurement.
{"material": "amorphous SiO₂/largely crystalline HfO₂ with an oxide layer of 50% Lu and 50% Nb, at 3.6×10¹⁴ cations/cm²", "family": "thinner and thicker dipole layers between amorphous silica and largely crystalline hafnia", "design": {"dopant": "Lu", "codopant": "Nb", "share": 50, "cations": 4}, "added_cations_1e14_per_cm2": {"Lu": 1.81, "Nb": 1.81}, "method": "Learned potentials made this structure. NEP89 quenched the two films, and PET-MAD relaxed them, and then, with every mass set to 25 u, melted the middle of the stack at 5000 K, held it at 3200 K for 4.5 ps, cooled it to 1400 K in 9 ps and then to 100 K, and relaxed it. r²SCAN at 500 eV (PAW, Γ point, dipole correction) then relaxed it for up to 12 steps, towards 0.12 eV/Å. Atoms tagged 0 stayed where the potentials put them, and those tagged 2 moved as one body. The undoped stacks' and crystalline oxides' values were calculated beforehand in the DFT code, with the same PAW files. A threshold shift is the vacuum step of a blank, which is the same stack with a layer of HfO₂, less this stack's. The blank's layer has as many cations as this one. What HSE06 adds to the blank is taken from a blank with eight. No cell was tested for whether bonds still join the silica to the hafnia.", "check_against_measurements": "At this dose the method failed its check. With La, Al and Y, mean shifts from the blank were 0.165 V off, where predicting no shift gives 0.166, though the three came out in the measured order. From the stack with no layer, which wasn't the check's zero, they were 0.05 V off. The measured values were interpolated or scaled from other doses, and the other elements and quantities are unchecked at this one. No measured shift was compared for Lu. No measured shift was compared for Nb.", "limits": "There is no silicon channel, gate metal or fixed charge, and the layer was put at the interface by hand. The potentials have no explicit long-range electrostatics. PET-MAD's energies favour large dipoles more than r²SCAN's do, so it probably exaggerates differences between layers. The slab's free faces can set its gap. The melt's height is fixed by an assumed volume for each oxide, which the added thickness mostly repeats.", "note": "This is one small glass. Its step scatters from glass to glass by 0.6 to 1.2 V, depending on the layer, so only the mean of many is a prediction. A state's shares are as the DFT code divides it among the atoms, and another division would give other shares.", "zero_of_the_shifts": "The blank only adds HfO₂ to HfO₂, which should shift nothing, yet its vacuum step lies 0.21 ± 0.05 V from that of the stack with no layer, for an unknown cause. So the zero of these shifts is unsure by about that much, and those from the blank were mostly more negative than the measured ones. This layer's mean shift is negative from the blank and positive from the stack with no layer, so the calculation doesn't show which way it moves a threshold.", "threshold_shift_of_all_cells_V": {"mean": -0.045, "standard_error": 0.076, "cells": 127, "mean_from_the_stack_with_no_layer": 0.175}, "r2SCAN": {"vacuum_step_hafnia_less_silica_eV": -2.111, "slab_gap_eV": 3.594, "highest_filled_state_shares": {"O": 0.92, "Si": 0.04, "Hf": 0.0, "Nb": 0.0, "Lu": 0.04}, "lowest_empty_state_shares": {"O": 0.33, "Si": 0.01, "Hf": 0.04, "Nb": 0.62, "Lu": 0.0}, "threshold_shift_V": 0.409, "largest_force_left_eV_per_angstrom": 0.517, "dopants": {"Lu": {"effective_coordination_number": 5.33, "oxygen_bond_angstrom": 2.185, "share_of_its_oxygens_on_Si": 0.7, "share_of_its_oxygens_on_Hf": 0.4}, "Nb": {"effective_coordination_number": 4.79, "oxygen_bond_angstrom": 1.931, "share_of_its_oxygens_on_Si": 0.18, "share_of_its_oxygens_on_Hf": 0.73}}, "Si_O_Si_bridges": 43, "oxygens_on_one_Si": 10, "O_O_bonds": 0}, "structure_from_the_learned_potentials": {"cell_angstrom": [10.5, 10.5, 28.0], "elements": "O Si Si O O Si Si O O Si O O Si O O O O O Si O O O O O O O O O Si O O Si O O O Si Si O O O Si O O O Si O O Si O O Si Si Si O Si O O O O Si O O Si Si Si O Si Si O O O O O O Hf O Hf Hf O O O O Hf Hf O Hf O O O O O O Hf Hf O O Hf Hf O O Hf O O Hf Hf O O O O Hf Hf O O Hf O O Hf O O O O O Hf O O Hf O Hf O Hf O O O O Hf O O O Hf O O O O Hf Nb Lu O O Nb O O O Lu O O O", "tags": "011101000001011010001111010101010000000011110111101000111001010111011001112211222121221112221211221122122221111211211122121212111222221211221121111111111111", "positions_angstrom": [[0.079, 10.281, 7.714], [9.978, 1.819, 13.974], [6.534, 5.832, 10.116], [1.224, 3.772, 9.893], [1.404, 2.57, 7.51], [6.39, 3.716, 8.999], [5.028, 10.358, 7.078], [2.867, 2.865, 5.4], [10.083, 4.404, 7.733], [9.795, 4.608, 6.122], [2.537, 8.238, 8.482], [7.428, 4.43, 10.12], [1.362, 2.436, 5.888], [8.974, 7.789, 11.459], [5.053, 0.624, 11.178], [9.0, 10.304, 5.554], [7.319, 7.105, 9.573], [5.268, 10.115, 8.657], [1.043, 3.939, 8.31], [8.203, 4.44, 5.771], [8.799, 9.094, 9.093], [5.682, 6.295, 11.419], [1.948, 0.413, 11.244], [0.668, 8.691, 10.318], [4.459, 1.349, 6.774], [10.202, 9.913, 12.264], [0.972, 0.906, 5.498], [4.519, 8.649, 10.812], [0.024, 10.211, 6.076], [2.026, 4.873, 12.124], [4.045, 9.175, 6.545], [5.085, 2.276, 11.442], [6.815, 3.069, 7.554], [0.403, 8.743, 5.555], [2.076, 5.134, 7.915], [9.358, 0.05, 8.766], [3.682, 5.298, 8.137], [0.218, 3.483, 5.361], [10.279, 6.094, 5.672], [7.656, 1.917, 5.435], [4.801, 7.548, 12.01], [0.766, 7.54, 12.891], [0.228, 1.867, 12.479], [5.482, 2.756, 9.937], [0.621, 7.326, 6.295], [3.503, 5.26, 9.817], [10.296, 0.52, 14.929], [5.452, 9.85, 10.244], [6.942, 9.462, 10.74], [2.228, 7.192, 6.084], [10.461, 8.394, 11.777], [4.264, 2.882, 6.246], [7.805, 0.562, 6.3], [8.265, 0.832, 7.845], [0.386, 0.626, 11.389], [6.153, 2.63, 12.63], [5.696, 5.217, 8.828], [6.435, 10.212, 6.295], [4.238, 3.925, 7.503], [2.233, 7.655, 13.633], [4.31, 6.599, 7.383], [1.18, 6.356, 10.095], [3.308, 7.849, 7.093], [2.045, 5.065, 10.568], [1.166, 7.668, 9.167], [9.927, 0.853, 10.057], [7.058, 3.302, 5.983], [8.03, 8.358, 10.272], [3.318, 7.197, 12.507], [5.545, 3.432, 5.366], [0.199, 7.421, 7.879], [8.411, 1.618, 13.568], [7.411, 8.726, 17.961], [5.369, 0.442, 14.095], [4.169, 3.804, 21.113], [0.287, 3.807, 22.587], [5.534, 9.199, 18.457], [3.053, 7.19, 16.952], [5.584, 5.559, 20.63], [3.055, 5.554, 20.825], [2.729, 0.302, 22.636], [4.882, 8.708, 16.545], [6.832, 2.053, 22.213], [0.448, 5.645, 18.475], [8.306, 5.554, 20.825], [6.833, 9.052, 22.214], [4.319, 2.334, 16.876], [1.747, 7.362, 18.684], [4.424, 5.454, 16.918], [7.978, 7.302, 22.637], [5.538, 3.807, 22.585], [5.582, 2.057, 20.628], [6.093, 9.091, 14.959], [1.584, 9.051, 22.215], [0.013, 3.173, 14.595], [9.125, 2.036, 17.197], [1.583, 5.553, 22.216], [4.17, 7.304, 21.114], [9.704, 7.288, 18.889], [1.683, 3.24, 17.99], [1.583, 2.053, 22.213], [0.288, 0.306, 22.587], [9.64, 5.536, 16.861], [9.421, 3.804, 21.113], [9.42, 7.305, 21.114], [0.287, 7.308, 22.589], [0.333, 2.058, 20.63], [4.325, 0.264, 19.006], [1.208, 0.55, 17.554], [8.513, 7.317, 16.958], [5.6, 5.396, 18.531], [3.056, 9.053, 20.825], [1.937, 5.514, 17.164], [8.281, 3.938, 17.131], [7.979, 0.302, 22.636], [9.668, 3.908, 18.921], [8.422, 0.069, 17.235], [4.3, 3.845, 19.023], [2.728, 7.3, 22.638], [3.055, 2.055, 20.824], [7.595, 7.866, 15.322], [8.305, 9.054, 20.825], [1.587, 0.011, 15.531], [2.729, 3.803, 22.639], [2.894, 3.934, 15.135], [9.419, 0.304, 21.112], [7.334, 0.192, 15.542], [5.375, 2.027, 18.508], [6.79, 3.562, 18.422], [4.168, 0.304, 21.112], [5.537, 0.308, 22.586], [0.334, 5.558, 20.631], [8.306, 2.055, 20.823], [5.537, 7.307, 22.589], [0.655, 9.063, 18.392], [0.334, 9.057, 20.629], [2.047, 8.923, 16.8], [9.795, 9.009, 16.889], [6.834, 5.553, 22.215], [5.584, 9.057, 20.63], [4.64, 7.318, 18.863], [7.218, 5.83, 17.478], [7.979, 3.803, 22.638], [0.224, 2.03, 18.496], [3.167, 3.875, 16.869], [1.914, 3.285, 13.394], [6.728, 0.574, 18.213], [2.507, 1.311, 14.432], [6.732, 1.824, 14.291], [2.541, 6.927, 15.023], [7.088, 3.131, 15.601], [9.664, 0.193, 19.014], [3.388, 0.307, 12.758], [3.656, 2.475, 12.128], [2.378, 9.267, 13.979], [5.536, 8.261, 13.255]]}, "structure_after_r2SCAN": {"cell_angstrom": [10.5, 10.5, 28.0], "elements": "O Si Si O O Si Si O O Si O O Si O O O O O Si O O O O O O O O O Si O O Si O O O Si Si O O O Si O O O Si O O Si O O Si Si Si O Si O O O O Si O O Si Si Si O Si Si O O O O O O Hf O Hf Hf O O O O Hf Hf O Hf O O O O O O Hf Hf O O Hf Hf O O Hf O O Hf Hf O O O O Hf Hf O O Hf O O Hf O O O O O Hf O O Hf O Hf O Hf O O O O Hf O O O Hf O O O O Hf Nb Lu O O Nb O O O Lu O O O", "tags": "011101000001011010001111010101010000000011110111101000111001010111011001112211222121221112221211221122122221111211211122121212111222221211221121111111111111", "positions_angstrom": [[0.079, 10.281, 7.714], [9.701, 1.908, 13.827], [6.595, 5.815, 10.036], [1.217, 3.772, 9.892], [1.404, 2.57, 7.51], [6.365, 3.724, 8.963], [5.028, 10.358, 7.078], [2.867, 2.865, 5.4], [10.083, 4.404, 7.733], [9.795, 4.608, 6.122], [2.537, 8.238, 8.482], [7.432, 4.392, 10.07], [1.362, 2.436, 5.888], [8.96, 7.81, 11.442], [5.085, 0.671, 11.102], [9.0, 10.304, 5.554], [7.406, 7.067, 9.49], [5.268, 10.115, 8.657], [1.043, 3.939, 8.31], [8.203, 4.44, 5.771], [8.791, 9.096, 9.065], [5.732, 6.307, 11.306], [1.876, 0.492, 11.146], [0.655, 8.703, 10.302], [4.459, 1.349, 6.774], [10.266, 9.894, 12.307], [0.972, 0.906, 5.498], [4.469, 8.694, 10.755], [0.024, 10.211, 6.076], [1.931, 4.892, 12.107], [4.045, 9.175, 6.545], [4.987, 2.328, 11.338], [6.815, 3.069, 7.554], [0.403, 8.743, 5.555], [2.076, 5.134, 7.915], [9.358, 0.05, 8.766], [3.682, 5.298, 8.137], [0.218, 3.483, 5.361], [10.279, 6.094, 5.672], [7.656, 1.917, 5.435], [4.782, 7.504, 11.86], [0.735, 7.441, 12.81], [0.092, 1.91, 12.429], [5.404, 2.786, 9.846], [0.621, 7.326, 6.295], [3.501, 5.251, 9.821], [10.051, 0.635, 14.81], [5.46, 9.862, 10.222], [6.924, 9.404, 10.732], [2.228, 7.192, 6.084], [10.452, 8.378, 11.748], [4.264, 2.882, 6.246], [7.805, 0.562, 6.3], [8.265, 0.832, 7.845], [0.331, 0.637, 11.374], [5.973, 2.789, 12.549], [5.703, 5.235, 8.78], [6.435, 10.212, 6.295], [4.238, 3.925, 7.503], [2.269, 7.491, 13.408], [4.31, 6.599, 7.383], [1.174, 6.366, 10.078], [3.308, 7.849, 7.093], [2.029, 5.075, 10.548], [1.164, 7.676, 9.155], [9.836, 0.845, 10.085], [7.058, 3.302, 5.983], [8.036, 8.337, 10.23], [3.308, 7.038, 12.252], [5.545, 3.432, 5.366], [0.199, 7.421, 7.879], [8.193, 1.673, 13.294], [7.864, 8.79, 17.362], [5.331, 0.47, 13.85], [4.612, 3.869, 20.551], [0.73, 3.872, 22.026], [6.015, 9.291, 17.965], [3.48, 7.208, 16.591], [6.027, 5.624, 20.068], [3.498, 5.619, 20.263], [3.172, 0.368, 22.074], [5.211, 8.689, 16.152], [7.276, 2.118, 21.652], [0.836, 5.754, 17.94], [8.749, 5.619, 20.264], [7.276, 9.117, 21.652], [5.094, 2.445, 16.145], [2.172, 7.402, 18.237], [4.879, 5.496, 16.369], [8.421, 7.367, 22.075], [5.981, 3.872, 22.024], [6.025, 2.122, 20.066], [6.29, 9.225, 14.569], [2.027, 9.116, 21.653], [-0.35, 3.303, 14.51], [9.433, 2.118, 16.857], [2.026, 5.618, 21.654], [4.613, 7.369, 20.553], [10.11, 7.425, 18.336], [2.292, 2.92, 17.35], [2.026, 2.118, 21.652], [0.731, 0.372, 22.025], [10.161, 5.709, 16.244], [9.864, 3.869, 20.552], [9.863, 7.37, 20.552], [0.73, 7.373, 22.028], [0.776, 2.123, 20.068], [4.801, 0.37, 18.434], [1.445, 0.517, 16.994], [8.915, 7.424, 16.284], [6.107, 5.422, 17.92], [3.499, 9.118, 20.264], [2.523, 5.386, 17.014], [8.829, 4.03, 16.374], [8.422, 0.368, 22.074], [10.268, 3.996, 18.348], [8.848, 0.149, 16.648], [4.786, 3.84, 18.428], [3.171, 7.366, 22.076], [3.498, 2.12, 20.262], [7.972, 8.162, 14.742], [8.748, 9.119, 20.264], [1.451, -0.254, 15.117], [3.172, 3.868, 22.077], [3.149, 3.869, 14.731], [9.862, 0.37, 20.55], [7.296, 0.424, 15.345], [5.99, 2.098, 17.931], [7.322, 3.662, 17.84], [4.612, 0.37, 20.551], [5.98, 0.373, 22.024], [0.777, 5.623, 20.069], [8.748, 2.12, 20.262], [5.98, 7.372, 22.027], [1.034, 9.081, 17.923], [0.777, 9.122, 20.068], [2.46, 8.956, 16.384], [10.29, 9.041, 16.248], [7.277, 5.618, 21.653], [6.027, 9.122, 20.069], [5.086, 7.356, 18.366], [7.701, 5.911, 16.836], [8.422, 3.868, 22.076], [0.64, 2.071, 17.96], [3.659, 3.822, 16.42], [1.85, 3.215, 13.232], [7.278, 0.592, 17.923], [2.287, 1.191, 14.15], [6.57, 2.002, 14.191], [2.611, 6.8, 14.797], [7.391, 3.433, 15.128], [10.074, 0.219, 18.482], [3.398, 0.243, 12.574], [3.524, 2.464, 11.951], [2.43, 9.116, 13.639], [5.47, 8.207, 13.119]]}, "run_times": ["melt and quench of 2 cells with the learned potential PET-MAD, 64 runs (156 atoms): 2,317 to 8,830 s each on 4 vCPUs (AMD EPYC, Intel Xeon).", "r²SCAN relaxation, 128 runs (156 atoms): 82 to 700 s each on 16 vCPUs (AMD EPYC, Intel Xeon).", "HSE06 single point, 4 runs (156 atoms): 394 to 645 s each on 16 vCPUs (AMD EPYC, Intel Xeon)."]}